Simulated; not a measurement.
{"material": "amorphous Al₀.₉Sn₀.₁O₀.₉₄N₀.₄ on GaN", "family": "amorphous insulators on GaN and silicon carbide", "design": {"channel": "GaN", "host": "Al", "guest": "Sn", "share": 0.1, "nitrogen": 0.3}, "what": "band alignment of amorphous Al₀.₉Sn₀.₁O₀.₉₄N₀.₄ on GaN(0001)", "method": "The line-up is the mean of 10 stacks in r²SCAN, and the insulator's edges are the median of 5 vibrating cells in dielectric-dependent PBE0. All were quenched with the learned potential PET-MAD. The channel's edges are HSE06's, with spin–orbit coupling. The code is our DFT code, but for the channel's lattice and spin–orbit shift and the permittivity, which are VASP's. The interfaces are abrupt, with no interlayer. A stack has a gap if r²SCAN gives it over 0.3 eV at its one k-point. The others are averaged in, and the barriers are unsound if they are the majority. The optical permittivity is from r²SCAN in VASP.", "check_against_measurements": {"summary": "Barriers for holes were compared with 18 photoemission values from three groups, mostly of simple oxides on GaN. A change of insulator within one group's values was 0.63 eV off, against 1.03 eV for predicting no change, but among the metal oxides alone it was hardly better than predicting no change. Barriers for electrons failed the same check (1.6 eV off, no better than no change), and oxynitrides, the interface's own dipole and the other properties are unchecked.", "properties": {"barrier for holes": {"bar": "missed, with an error in a change of 0.63 eV, where 0.5 was allowed and predicting no change gives 1.03", "least_change_taken_as_resolved": "0.65 eV"}}, "failed": {"barrier for electrons": "an error in a change of 1.63 eV, against a bar of 0.50 and 1.60 for predicting no change"}}, "known_limit": "Against 12 measured cases on GaN and SiC, ten of this method's conduction edges were within about 0.8 eV, as often high as low. MgO's was about 3 eV too low, and that of an oxide of Al and Ti 1.5 eV too high. So a change in the barrier for electrons between insulators was no better than predicting none.", "caveats": ["By our own rule, a cell is partly crystallised if its cations' strongest Bragg peak is over half a perfect crystal's. Glassy ones have 0.15 to 0.4 of it, and some lie between.", "The hybrid's gaps of these glasses can miss those of real films by about 2 eV either way. Silica's is 9.9 eV against a measured 8.9 (Afanas'ev and Stesmans, 2000), and MgO's barriers on GaN are 2.3 eV for holes and 0.1 for electrons, against a measured 1.2 and 2.8 (Supardan and colleagues, 2019)."], "against_photoemission": "This very pair wasn't compared. In the check's Al₂O₃ on GaN, the insulator's conduction edge over the channel's valence edge is 0.13 eV above the median of 3 series of measurements (whose values span 0.8 eV), and the barrier for holes is within 0.1 eV of the median of 2 series of measurements (whose values span 0.8 eV). Nitrogen moves the valence edge, and this design may miss by another amount.", "percent_of_stacks_with_a_gap": 80.0, "channel_gap_ev": 3.154, "values": {"electron_barrier_ev": 0.675, "hole_barrier_ev": 0.566, "insulator_gap_ev": 4.395}, "standard_errors_of_sampling": {"electron_barrier_ev": 0.142, "hole_barrier_ev": 0.119, "insulator_gap_ev": 0.112}, "partly_crystallised_but_counted_with_the_rest": {"stacks": "0 of 10", "cells_of_the_glass": "0 of 5"}, "definitions": "The barrier for holes is the channel's valence edge less the insulator's, and that for electrons is the insulator's conduction edge less the channel's. By our own rule, the glass's valence edge passes over one filled level for every 20 anions, which in oxides usually puts it 0.2 to 0.7 eV under the highest, and with nitrogen can put it further. Its conduction edge passes over up to as many empty levels that are spread over fewer than ten atoms.", "run_times": ["r²SCAN and HSE06 on the channel's crystal in our DFT code (4 atoms): 11 s on 16 vCPUs (Intel Xeon).", "melt, quench and vibrations of the glass with PET-MAD, 6 runs (122 atoms): 2,709 to 3,276 s each on 4 vCPUs (AMD EPYC).", "r²SCAN relaxation of the glass in our DFT code, with no result: 1,036 s on 16 vCPUs (AMD EPYC).", "r²SCAN relaxation of the glass in our DFT code, 5 runs (122 atoms): 133 to 293 s each on 16 vCPUs (AMD EPYC, Intel Xeon).", "levels of the glass in our DFT code, once with HSE06 and twice with dielectric-dependent PBE0, 5 runs (122 atoms): 139 to 226 s each on 16 vCPUs (AMD EPYC).", "melt and quench of the insulator on the channel with PET-MAD, 10 runs (312 atoms): 953 to 3,172 s each on 16 vCPUs (AMD EPYC, Intel Xeon).", "r²SCAN relaxation of the stack in our DFT code, 10 runs (402 atoms): 308 to 864 s each on 16 vCPUs (AMD EPYC, Intel Xeon)."]}